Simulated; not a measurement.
{"formula": "Fe3CuSb12", "space_group": "R-3", "property": "magnetic ground state among collinear orders", "method": {"name": "r²SCAN", "program": "dft", "known_error": "On metals of V to Ni other than oxides and halides in our tests, it told rightly whether a magnet has a net moment or is an antiferromagnet in 82 of 96, made strong magnets' net moments 14% too large on average, and gave moments to 13 of 22 that have no magnetic order. Its competing phases and elements may have used any of our builds. Put on one zero, their energies agreed within 0.13 meV per atom in nine of ten, but about one magnetic run in fifty ended in another state."}, "notes": ["The moments are spins alone, and a site's is that within a sphere whose radius is about 0.4 of its atom's shortest bond.", "The values with spin–orbit coupling rest on a further run, with no atom moved and the spins started along c. All the others leave it out.", "r²SCAN puts the magnetic metals Cr, Fe and Co too low in energy beside many of their compounds, so one that has been made can seem unstable, most of all where that element is among its competing phases.", "Plain r²SCAN's moments in the antiferromagnetic metals that we tested were about right where the measured ones are large, but 1 to 2 μB too high where those are about 2 μB or less. Plain r²SCAN also gives moments, small or large, to many metals that have no magnetic order."], "caution": "Some of these results are doubtful; see the notes after them.", "structure": {"cell": {"a": 12.949, "c": 7.948}, "sites": [["Fe", "9d", 0.5, 0, 0.5], ["Cu", "3b", 0, 0, 0.5], ["Sb", "18f", 0.0075, 0.1778, 0.326], ["Sb", "18f", 0.0574, 0.783, 0.1145]], "relaxed_in": "r²SCAN", "starting_structure": "a calculated one, made by putting other elements into a structure from the Materials Project or the Crystallography Open Database and relaxing it with the learned potential PET-OMat"}, "values": {"magnetic_order": "antiferromagnetic", "kind_of_order_is_decided_in_this_method": true, "net_moment_μB_per_formula_unit": 0.0, "site_moments_μB": {"Fe": [1.62, -1.62, 0.1, -0.1, 0.0]}, "with_spin_orbit": {"sizes_of_spin_moments_μB": {"Fe": {"from": 0.0, "to": 1.63}}}, "without_it_on_the_same_k_points": {"sizes_of_spin_moments_μB": {"Fe": {"from": 0.0, "to": 1.62}}}, "list_of_orders": [{"order": "spins opposed in all of the Fe–Fe pairs at 4.58 Å and none at 6.46 Å (0.9 to 1.4 μB on Fe)", "energy_meV_per_magnetic_atom": -68}, {"order": "spins opposed in all of the Fe–Fe pairs at 4.58 Å and none at 6.46 Å (1.2 μB on Fe)", "energy_meV_per_magnetic_atom": -65}, {"order": "the ground state's order", "energy_meV_per_magnetic_atom": -58}, {"order": "parallel spins on Fe with the smaller Fe opposed", "energy_meV_per_magnetic_atom": -53}, {"order": "parallel spins", "energy_meV_per_magnetic_atom": 0}]}, "ground_state": {"method": "r²SCAN", "program": "dft", "energy_above_hull_meV_per_atom": 47}, "notes_on_the_results": {"notes": ["By their coarse meshes of k-points, the list's energies can be several meV off.", "Spins are opposed in 2/3 of the Fe–Fe pairs at 7.93 Å and in none at 7.95 Å. The spins form alternating (110) layers, 6.5 Å apart.", "This is the lowest state found from 13 collinear starts. The list's distances and energies, per magnetic atom, are from rougher runs with fewer k-points, on the structure relaxed from parallel spins. With the two compared states relaxed and with the full k-points, this state lies 5.1 meV per magnetic atom below parallel spins. The order that is lowest in the list ends 23 meV per magnetic atom above this one. The list leaves out further states, from −53 up. The atoms that count as magnetic here are 1/3 of the Fe.", "In its magnetic order, a distortion strains the crystal by up to 0.5% and shifts atoms by up to 0.05 Å, which is averaged out in the structure that is given.", "The ground state's bands, in r²SCAN, touch or overlap only slightly, and that functional can close a real gap."]}}